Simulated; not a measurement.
{"formula": "BiSc3Te2", "space_group": "I4/mmm", "property": "electron–phonon coupling and superconductivity", "method": {"name": "An attempt at harmonic phonons and their coupling to the electrons by linear response in PBEsol, with spin–orbit coupling", "program": "dft", "known_error": "In our tests on 11 heavy superconductors it gave 0.4 to 3.4 times the measured transition temperatures, and typically 0.8 times."}, "notes": ["The second relaxation and the linear response have no dispersion forces.", "The second relaxation has no spin–orbit coupling.", "It's in PBEsol since we don't run r²SCAN's linear response with spin–orbit coupling."], "structure": {"cell": {"a": 4.175, "c": 17.689}, "sites": [["Bi", "2a", 0, 0, 0], ["Sc", "2b", 0, 0, 0.5], ["Sc", "4e", 0, 0, 0.1669], ["Te", "4e", 0, 0, 0.3329]], "relaxed_in": "r²SCAN+rVV10", "starting_structure": "a calculated one from the Alexandria database"}, "values": {"electron_phonon_coupling_lambda": null, "superconducting_temperature_K": null}, "ground_state": {"method": "r²SCAN+rVV10", "program": "dft", "energy_above_hull_meV_per_atom": 52, "magnetic_order": "none"}, "notes_on_the_results": {"notes": ["No value is given. Its phonons are real at the calculated wavevectors but come out imaginary between them, as they do in a crystal that is nearly unstable, or on a mesh that is too coarse. One such is 1.2i meV, which may be a real instability or the interpolation's fault. There were 2 runs, in which the phonons' mesh, the k-points and the Fermi surface's mesh stood for supercells of the following widths. At 12, 37 and 99 Å, some phonons came out imaginary between the calculated wavevectors. At 17, 34 and 102 Å, the same happened. No larger mesh was tried, by our limits on a calculation's memory and time. For the linear response, the crystal was first relaxed again in PBEsol, where its volume is 2.7% smaller."]}, "run_times": {"this_property": ["PBEsol single point, 2 runs (6 atoms): 6 s (64 k-points) and 11 s (576 k-points) on 4 vCPUs (Intel Xeon).", "PBEsol relaxation (6 atoms, 243 k-points, 5 steps): 15 s on 4 vCPUs (Intel Xeon).", "PBEsol+SOC DFPT electron–phonon coupling with its ground state, Boltzmann resistivity and Eliashberg equations, completed despite an imaginary phonon, 2 runs (6 atoms): 42 min (200 k-points, 25-point q-mesh, 5,400-point fine k- and q-mesh) and 67 min (243 k-points, 9-point q-mesh, 4,608-point fine k- and q-mesh) on 60 vCPUs (Intel Xeon).", "Together these used 108 vCPU-hours."]}}